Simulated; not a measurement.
{"formula": "PrRe4Si2", "space_group": "Cmmm", "property": "Bader charges", "method": {"name": "r²SCAN, with Bader's analysis of the density", "program": "our DFT code", "known_error": "In our tests on ten compounds of lanthanides with 4f in the core, our DFT code's charge on the lanthanide was 0.03 to 0.08 e higher than VASP's, and no other element's differed by more."}, "notes": ["Sites are numbered by element in the order of the structure's list, and are given only where an element's atoms differ by 0.05 e or more.", "A Bader charge is not an oxidation state: in a salt it's usually smaller, and in an alloy it also counts how the atoms share the space.", "Our own script averages the atoms' charges, and gives any maximum of the density on a bond between two like atoms of a non-metal or metalloid to those atoms.", "Electrons between the atoms, as in an electride, count as an atom's unless the density has a maximum there.", "The values leave out spin–orbit coupling.", "The remaining notes are on the crystal's structure and ground state.", "A real form can lie above another if it is made at high pressure or temperature. DFT can also misrank two forms, as r²SCAN puts rutile above anatase, and hcp Co above bcc.", "Pr is calculated as trivalent, with its 4f electrons held in the core, so their moment and levels are left out. Its PAW file is pslibrary's, regenerated with an added f projector that was set by agreement with VASP.", "The ground state's values with spin–orbit coupling are our DFT code's without it, plus the changes that VASP finds in r²SCAN, since our DFT code can't add it with our PAW files that hold 4f electrons in the core."], "caution": "The crystal's structure or ground state is in some doubt; see the notes after the results.", "values": {"mean_charges_e": {"Pr": 1.6, "Re": -0.17, "Si": -0.46}, "charges_of_unlike_sites_e": {"Re1": -0.14, "Re2": -0.2}, "mean_basin_volumes_Å3": {"Pr": 19.3, "Re": 16.8, "Si": 17.0}}, "structure": {"cell": {"a": 4.179, "b": 13.913, "c": 4.148}, "sites": [["Pr", "2a", 0, 0, 0], ["Re", "4i", 0, 0.3027, 0], ["Re", "4j", 0, 0.1925, 0.5], ["Si", "4j", 0, 0.4095, 0.5]], "relaxed_in": "r²SCAN", "starting_structure": "a calculated one from the Materials Project"}, "ground_state": {"method": "r²SCAN", "program": "our DFT code", "energy_above_hull_meV_per_atom": 10, "magnetic_order_without_4f_moments": "none"}, "notes_on_the_results": {"notes": ["The remaining notes are on the crystal's structure and ground state.", "The crystal lies 10 meV per atom above another structure of this formula, one built by analogy with a form of NdRe₄Si₂, in space group Pnnm."]}, "run_times": {"this_property": ["Our DFT code, r²SCAN single point with Bader charges (7 atoms, 720 k-points): 43 s on 4 vCPUs (AMD EPYC)."]}}